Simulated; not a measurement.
{"step": "Ti(CH3CH(CH3)O)4* → Ti(CH3CH(CH3)O)3(CH3C(CH3)O)* + H*", "face": "C49-TiSi₂(021)", "about": "Part of a network of reactions for the thermal atomic layer deposition of TiSi2 on itself. The slab was cut from the crystal at rev-vdW-DF2's lattice (a = 3.537, b = 13.585, c = 3.572 Å), and is 8.6 Å thick, with its lowest 56% of atoms held and Si outermost. In rev-vdW-DF2 it had the lowest surface energy, by only 0.1%, of 34 endings of 9 low-index faces that aren't polar, each in its smallest cell, at chemical potentials midway between those of the film's equilibria with its two neighbouring solids. In rev-vdW-DF2's tests of this slab with Cl, CO and an adatom, a finer k-mesh than the energies' moved an energy of adsorption by up to 0.010 eV (0.7%), a wider cell (where the site was the same) by 0.01 eV (0.8%), and more held layers by 0.04 eV (3.3%), where the percentages are of those energies' mean size. By rev-vdW-DF2's static energies this ending would take up more Si even at the film's Si-poor limit, so a lone fragment here binds to a face that would probably be partly covered. The solid TiSi2 of a cycle's reactions is the usual form, against which this one's static energy is -0.015 eV an atom in rev-vdW-DF2. The film is taken to be this form of the crystal, though it may grow in another, or be amorphous.", "method": "Plane-wave PAW DFT in our DFT code. rev-vdW-DF2 made the structures and vibrations, from starts that learned potentials proposed, and r²SCAN+rVV10, optB88-vdW and RPBE are single points on those structures. optB88-vdW is close kin to rev-vdW-DF2, so their agreement shows little, and RPBE has no dispersion, so it binds large fragments too weakly. A star marks what is adsorbed. Each fragment is alone in its cell on a clean face, where a film that grows is crowded and rough. Energies are electronic, with no zero-point energy unless they say so. The slab is Ti42Si84, with its lowest 70 atoms held, in a cell of 1.90 nm² by 27.5 Å, with a dipole correction. Its k-mesh is 2×2 shifted for structures and 2×2 shifted for energies, which are extrapolated from a Gaussian smearing of 0.2 eV. Each energy had a search for lower electronic states. rev-vdW-DF2's also tested for a magnet, and the other methods have spin only where it found one. Wavenumbers are with the slab held still, so by the reduced mass the stretch of a bond to one of its atoms is too low, by up to about half where that atom is much the lighter. Reactants and products are each at their lowest found, and apart, from runs that aren't among those timed here. For a metal complex that any cycle doses, a whole silane, H2, O2, O3 and N2O, that is only among the forms in which it lands from the gas. Free molecules and solids were relaxed in rev-vdW-DF2 too, in cells and meshes of their own, and each method has one cutoff for them and the slab. Atoms count as bonded within 1.22 times the sum of their covalent radii plus 0.1 Å, and hollows of different stacking aren't told apart.", "search": "The learned potential PET-MAD began 18 scans and 40 guesses with the bonds half made, and refined the lowest, which it also tried at 24 other places. Another learned potential climbed from 32 copies of the lowest tops. DFT tried 2 of the lowest paths, and a lower one may exist. Moves between sites and conformers are taken to be faster than the step. One calculator jumped between all these structures, which is the likely cause of any warning on its trajectory's energy.", "known_errors": ["Against 15 barriers of small molecules on Ru, Rh, Ir and NiAl, derived from measurements (three are those of functionals that match molecular beams, one of them RPBE), the mean absolute error was 0.41 eV (46% of the mean size) in rev-vdW-DF2, 0.50 (55%) in r²SCAN+rVV10, 0.35 (39%) in optB88-vdW and 0.16 (18%) in RPBE. On average rev-vdW-DF2 put the 7 from the gas 0.56 eV (77%) too low, the 5 splittings on the surface 0.29 eV (31%) too low and the 3 recombinations 0.28 eV (22%) too high. In rev-vdW-DF2, 29 differences between them of over 0.2 eV (0.87 on average) were 58% off, and 86% had the right sign. So rev-vdW-DF2 missed our pass mark (0.2 eV and 25%, with differences under 50% off and 85% right in sign). RPBE met it. Trends between faces are barely tested. No measured case had a halogen, a precursor or a large ligand, or was on Mo or a silicide.", "In all 26 whole reactions that were checked against tabulated enthalpies (of metal halides, carbonyls and RuO₄), all four methods put the way from the gaseous precursor to the film too far uphill, by a mean 1.6 to 1.9 eV a molecule (47% to 57% of the mean size). Their spread doesn't show this error, and how it's shared among the steps is unknown.", "A random 162 steps were searched again on PET-MAD alone, about three times as hard and from another seed. In rev-vdW-DF2 its top was over 0.1 eV lower (about 14% of a typical barrier) in 24, and that much higher in 11. Only 10 of the lower ones were converged saddles that lead to the products, and those were at most 0.5 eV lower.", "As a test of the program alone, VASP made r²SCAN+rVV10 single points on the same structures for 1099 steps of smaller fragments without spin. Its barriers differed from our DFT code's by a mean 0.004 eV (0.6% of their mean size), and by at most 0.03."], "outcome": "The top is a saddle that was converged on DFT's forces, with a negative curvature along its mode. DFT relaxations from its two sides gave the structures before and after it. Those could stop at 0.05 eV/Å, so either may be a shelf and no true minimum.", "top_above_the_reactants_eV": {"rev-vdW-DF2": 1.23, "r²SCAN+rVV10": 1.24, "optB88-vdW": 1.29, "RPBE": 1.53, "range": "0.30 eV, 23% of their mean size (0.06 eV without RPBE)"}, "top_above_the_free_molecule_eV": {"rev-vdW-DF2": -0.61, "r²SCAN+rVV10": -0.89, "optB88-vdW": -0.74, "RPBE": 2.18, "range": "3.07 eV, 278% of their mean size (0.28 eV without RPBE)", "signs": "differ, but only by RPBE's"}, "reaction_energy_eV": {"rev-vdW-DF2": -0.39, "r²SCAN+rVV10": -0.42, "optB88-vdW": -0.36, "RPBE": -0.28, "range": "0.14 eV, 39% of their mean size (0.06 eV without RPBE)", "signs": "agree"}, "rates": {"about": "By transition-state theory, at kT/h over the highest in free energy of the top and the two sides, with no tunnelling, diffusion or count of equivalent paths. Where two fragments meet, a constant is per site, and is to be multiplied by both coverages. The adsorbate's atoms vibrate harmonically on a rigid slab, with imaginary modes and those under 50 cm⁻¹ raised to that, which understates the entropy of what is loosely bound.", "°C": [200, 300, 400], "forward": {"rev-vdW-DF2_zero_point_change_to_the_top_eV": -0.2, "rev-vdW-DF2_prefactor_over_the_top_at_300_°C_per_s": "2.9e+12", "log10_rate_constant_per_s": {"rev-vdW-DF2": [1.4, 3.4, 4.8], "r²SCAN+rVV10": [1.3, 3.3, 4.8], "optB88-vdW": [0.8, 2.9, 4.4], "RPBE": [-1.8, 0.8, 2.6], "range": [3.2, 2.6, 2.2], "range_without_RPBE": [0.6, 0.5, 0.4]}}, "backward": {"rev-vdW-DF2_zero_point_change_to_the_top_eV": -0.07, "rev-vdW-DF2_prefactor_over_the_top_at_300_°C_per_s": "7.7e+12", "log10_rate_constant_per_s": {"rev-vdW-DF2": [-3.8, -0.8, 1.3], "r²SCAN+rVV10": [-4.1, -1.1, 1.1], "optB88-vdW": [-4.0, -1.0, 1.1], "RPBE": [-5.7, -2.4, -0.1], "range": [1.9, 1.6, 1.4], "range_without_RPBE": [0.3, 0.3, 0.2]}}, "from_the_gas": {"about": "Of an ideal gas that is trapped at every collision, and then either leaves or takes this step, on 15 sites a nm².", "collisions_per_site_and_s_at_10_Pa": [4800.0, 4400.0, 4000.0], "log10_chance_per_collision": {"rev-vdW-DF2": [-1.3, -2.5, -3.3], "r²SCAN+rVV10": [0.0, -0.3, -1.2], "optB88-vdW": [-0.3, -1.4, -2.3], "RPBE": [-30.9, -27.0, -24.1], "range": [30.9, 26.7, 22.9], "range_without_RPBE": [1.3, 2.2, 2.1]}}}, "in_rev-vdW-DF2": {"apart": {"Ti(CH3CH(CH3)O)4*": "Ti to 2 Si and 1 Ti; O to 1 Si (×2)", "Ti(CH3CH(CH3)O)3(CH3C(CH3)O)*": "Ti to 1 Si and 1 Ti; O to 1 Si; C to 1 Si; O to 1 Ti", "H*": "H to 1 Si"}, "along_the_path": {"before": {"eV_against_the_top_on_the_structures_mesh": -1.09, "parting_C39–H40_Å": 1.11, "bonded": "Ti to 3 Si and 1 Ti; O to 1 Si (×2)"}, "top": {"eV_against_the_top_on_the_structures_mesh": 0.0, "parting_C39–H40_Å": 1.78, "bonded": "Ti to 3 Si and 1 Ti; O to 1 Si (×2); H to 1 Si"}, "after": {"eV_against_the_top_on_the_structures_mesh": -0.18, "parting_C39–H40_Å": 2.71, "bonded": "Ti to 3 Si and 1 Ti; O to 1 Si (×2); H to 1 Si and 1 Ti"}}, "at_the_top": {"bonds_to_the_slab_Å": {"Ti1–Si(s)": [2.89, 3.0, 3.04], "Ti1–Ti(s)": [3.01], "O23–Si(s)": [1.74], "O34–Si(s)": [1.79], "H40–Si(s)": [1.61]}, "own_bonds_Å": {"C2–C6": 1.52, "C6–C8": 1.52, "Ti1–O12": 1.8, "C6–O12": 1.43, "C13–C17": 1.51, "C17–C19": 1.51, "Ti1–O23": 2.17, "C17–O23": 1.48, "C24–C28": 1.52, "C28–C30": 1.52, "Ti1–O34": 2.09, "C28–O34": 1.48, "C35–C39": 1.5, "C39–C41": 1.5, "Ti1–O45": 1.95, "C39–O45": 1.3}, "bader_charge_e": -1.1, "bader_charges_e": {"Ti1": 1.81, "C2": 0.03, "C6": 0.49, "C8": 0.02, "O12": -1.05, "C13": 0.03, "C17": 0.41, "C19": 0.03, "O23": -1.34, "C24": 0.01, "C28": 0.42, "C30": 0.03, "O34": -1.32, "C35": 0.01, "C39": 0.72, "C41": 0.01, "O45": -1.17}, "work_function_eV": {"clean": 4.95, "with_it": 3.71}, "d_band_centre_of_the_bonded_atoms_when_clean_eV": 1.01, "largest_move_of_a_slab_atom_Å": 0.29, "wavenumbers_cm-1": "513i 37 44 49 57 67 87 93 99 108 109 116 119 124 127 137 144 148 158 170 179 191 199 207 208 212 219 239 250 263 269 270 282 311 328 344 404 406 416 418 452 456 460 476 523 564 581 599 751 769 782 814 844 877 879 890 899 901 911 912 917 920 941 942 991 1033 1075 1078 1084 1106 1127 1132 1144 1148 1168 1217 1294 1301 1309 1314 1314 1320 1336 1342 1344 1350 1351 1352 1361 1366 1367 1396 1406 1416 1420 1420 1421 1423 1425 1428 1430 1433 1436 1441 1453 1456 1456 1500 2863 2894 2903 2906 2908 2930 2938 2940 2944 2951 2961 2986 3000 3001 3002 3009 3009 3014 3016 3020 3028 3033 3034 3038 3047 3051 3053", "structure_Å": "Ti1 0.00 0.00 1.72; C2 2.88 0.28 4.77; H3 2.13 0.72 5.45; H4 3.87 0.63 5.08; H5 2.85 -0.81 4.89; C6 2.60 0.71 3.34; H7 3.32 0.21 2.65; C8 2.73 2.22 3.18; H9 2.43 2.55 2.18; H10 3.78 2.51 3.32; H11 2.12 2.74 3.93; O12 1.29 0.27 2.95; C13 2.07 -2.84 3.01; H14 1.73 -2.16 3.81; H15 2.51 -3.73 3.47; H16 2.85 -2.34 2.42; C17 0.90 -3.25 2.14; H18 1.25 -3.99 1.39; C19 -0.25 -3.84 2.92; H20 -1.06 -4.15 2.24; H21 0.09 -4.73 3.45; H22 -0.65 -3.11 3.64; O23 0.44 -2.09 1.33; C24 -0.55 4.18 2.88; H25 -0.93 4.80 3.71; H26 -0.76 4.72 1.94; H27 0.54 4.09 2.98; C28 -1.24 2.83 2.92; H29 -2.31 2.96 2.70; C30 -1.06 2.14 4.26; H31 0.00 2.06 4.52; H32 -1.50 1.14 4.28; H33 -1.56 2.75 5.03; O34 -0.73 1.96 1.84; C35 -3.77 0.35 2.68; H36 -3.85 0.62 3.75; H37 -4.77 0.13 2.30; H38 -3.37 1.22 2.13; C39 -2.87 -0.84 2.56; H40 -3.10 -1.07 0.81; C41 -3.43 -2.18 2.94; H42 -2.86 -3.00 2.48; H43 -3.35 -2.28 4.04; H44 -4.48 -2.26 2.65; O45 -1.58 -0.67 2.64; Ti(s) -0.05 0.24 -1.28; Si(s) 0.57 -2.11 -0.40; Si(s) 2.26 0.55 0.01; Si(s) -0.67 2.45 0.12; Si(s) -2.49 -0.31 -0.47"}}, "notes": ["Ti(CH3CH(CH3)O)4* is taken as it lands from the gas, with no full bond from its Ti to the slab. A form with one may be much lower, and may be the one in which it lands on another face.", "Whatever has over nine atoms other than H is in a wider cell than the rest. Each energy is taken against its own cell's clean slab.", "In RPBE the reactant lies above the free molecule at this structure, so that method's rates here mean little."], "run_times": ["a search for a fragment's poses with the learned potential PET-MAD (171 atoms): 2,488 s on 16 vCPUs (AMD EPYC).", "a search for a step's saddles with the learned potential PET-MAD (171 atoms): 2,714 s on 16 vCPUs (Intel Xeon).", "rev-vdW-DF2 search for a saddle and its ends in our DFT code, with the learned potential PET-MAD choosing the steps (171 atoms): 2,098 s on 16 vCPUs (AMD EPYC).", "rev-vdW-DF2 relaxation of a slab in our DFT code (126 atoms): 64 s on 16 vCPUs (AMD EPYC).", "rev-vdW-DF2 single point on a slab in our DFT code, with a search for lower electronic states, 3 runs (126 to 171 atoms): 142 to 1,189 s each on 16 vCPUs (AMD EPYC, Intel Xeon).", "r²SCAN+rVV10 single point on a slab in our DFT code, with a search for lower electronic states, 2 runs (126 to 171 atoms): 189 to 318 s each on 16 vCPUs (AMD EPYC, Intel Xeon).", "optB88-vdW single point on a slab in our DFT code, with a search for lower electronic states, 2 runs (126 to 171 atoms): 54 to 140 s each on 16 vCPUs (AMD EPYC, Intel Xeon).", "RPBE single point on a slab in our DFT code, with a search for lower electronic states, 2 runs (126 to 171 atoms): 38 to 82 s each on 16 vCPUs (AMD EPYC).", "searches for saddles and their ends with a learned potential, and not DFT (171 atoms): 34 s on one shared H100.", "rev-vdW-DF2 force constants of an adsorbate by finite differences in our DFT code, 8 runs (171 atoms): 1,100 to 4,695 s each on 16 vCPUs (AMD EPYC, Intel Xeon)."]}